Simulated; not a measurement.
{"formula": "AgIn5S8", "space_group": "F-43m", "property": "point defect", "of": {"defect": "Sn on In's site", "site": ["In", "16e", 0.6309, 0.6309, 0.6309]}, "method": {"name": "DD-RSH-CAM supercell at one k-point, with the atoms held where r²SCAN left them after a search in PBEsol, and corrected for its size", "program": "VASP 6.6.1, with our DFT code for the band gap and the permittivities, and pydefect 0.10.1 for the correction", "known_error": "Seventeen donors' levels were 0.19 eV from measured ones on average, but the six deeper than 0.1 eV were 0.4 off and the worst 1.7."}, "notes": ["Those differ slightly, which adds to the error of any difference between the runs, and can by itself fail a check.", "Only the nearest neighbours are listed, so longer bonds may be left out.", "A shallow level's depth isn't the hybrid's own, since the model takes its mass and permittivity from the study in r²SCAN.", "The remaining notes are on the crystal's structure and ground state.", "r²SCAN puts Cu's and Ag's filled d levels too high, so such a compound's gap is typically 0.6 to 1.1 eV too narrow, and can close."], "caution": "Some of these results are doubtful; see the notes after them.", "structure": {"cell": {"a": 10.882}, "sites": [["Ag", "4a", 0, 0, 0], ["In", "4c", 0.25, 0.25, 0.25], ["In", "16e", 0.6309, 0.6309, 0.6309], ["S", "16e", 0.3839, 0.3839, 0.3839], ["S", "16e", 0.8676, 0.8676, 0.8676]], "relaxed_in": "r²SCAN", "starting_structure": "a calculated one from the Materials Project"}, "values": {"host_band_gap_eV": 1.28, "stable_charges": [1, 0], "transition_levels": [{"charges": "+1/0", "above_valence_band_eV": 1.27, "below_conduction_band_eV": 0.01, "kind": "shallow donor"}]}, "ground_state": {"method": "r²SCAN", "program": "our DFT code", "energy_above_hull_meV_per_atom": 0, "magnetic_order": "none"}, "notes_on_the_results": {"notes": ["Charges from +1 to −1 were calculated, in a supercell of 56 atoms whose images lie 10.9 Å apart. There, at one mean-value k-point, away from Γ, VASP relaxed twelve defect structures with PBEsol, and then, with r²SCAN, the best at each charge that the defect held. A relaxation stops, often at its first step in the second functional, once it is predicted to gain under 4 meV more in the first or 8 meV in the second, and that gain is counted. One that runs out of steps may have up to 50 meV left. The size correction (after Kumagai and Oba) uses a static permittivity of 12.8, from our DFT code's perturbation theory with r²SCAN. That functional gives this crystal a direct gap of only 0.51 eV, so the permittivity is a rough one, from a coarse k-mesh that avoids the points of high symmetry. Of two sites it is on the one that is lowest at a charge of +1, by 0.50 eV in PBEsol. Its other charges were started only there, and on another site its levels may differ.", "VASP then ran DD-RSH-CAM on two of the defect's structures and on the perfect cell, with the atoms held. Those are the states that were stable in r²SCAN or might become so, and the hybrid hasn't tested any other charge. The valence-band top is the perfect cell's highest level, moved by r²SCAN's step from its k-point to the true top, and the gap of 1.3 eV is DD-RSH-CAM's by our DFT code. DD-RSH-CAM's share of exact exchange falls from 100% at short range to 14% at long range, which is the inverse of the crystal's electronic permittivity, and is half way between at 0.4 Å.", "As the Fermi level rises through the gap, the defect's charge goes from +1 to 0. (+1/0) is shallow: no deeper state of its electron was found, and a hydrogen-like model with a calculated band mass of 0.14 free-electron masses binds it by roughly 0.011 eV. No negative state was found to be stable in the gap.", "Counting from the valence-band top, the study from r²SCAN's energies, in HSE06's gap of 0.9 eV, has (+1/0) shallow, about 0.011 eV from the conduction-band bottom by a hydrogen-like model.", "At a charge of +1, it has 6 S at 2.52 to 2.66 Å, where In had 6 S at 2.58 to 2.70 Å.", "At a charge of −1 the extra electrons spread widely from each of the search's usual starting structures that settled in PBEsol, whose conduction band lies too low. So four distorted starting structures were relaxed again at a k-point where that band lies 0.77 eV higher. None gave a settled structure with those electrons localised in the gap. A DX centre isn't ruled out.", "The remaining notes are on the crystal's structure and ground state.", "Learned potentials relaxed some other structures of this formula and put them higher, and DFT didn't calculate them, so one may still be lower."]}, "run_times": {"this_property": ["Our DFT code, r²SCAN DFPT permittivity and Born charges with their ground state (14 atoms, 5×5×5 k-mesh, further k-points of its own for the field's response): 37 s on 16 vCPUs (AMD EPYC).", "Our DFT code, RPA@r²SCAN dielectric matrix at one q-point with its ground state (14 atoms, 1 k-point, 1,344 empty bands, 150 eV screening cutoff): 24 s on 16 vCPUs (Intel Xeon).", "Our DFT code, DD-RSH-CAM single point (14 atoms, 4×4×4 k-mesh): 30 s on 16 vCPUs (AMD EPYC).", "Our DFT code, DD-RSH-CAM's screened stand-in single point with band energies (14 atoms, 4×4×4 k-mesh, bands at 1 k-point): 38 s on 16 vCPUs (AMD EPYC).", "Our DFT code, r²SCAN single point (14 atoms, 3×3×3 k-mesh): 5 s on 4 vCPUs (AMD EPYC 9R45).", "Our DFT code, HSE06 single point with band energies (14 atoms, 4×4×4 k-mesh, bands at 1 k-point): 77 s on 16 vCPUs (Intel Xeon).", "Our DFT code, HSE06 single point (14 atoms, 4×4×4 k-mesh): 43 s on 16 vCPUs (Intel Xeon).", "Our DFT code, r²SCAN single point with band energies (14 atoms, 4×4×4 k-mesh, bands at 4 k-points): 20 s on 4 vCPUs (Intel Xeon).", "Our DFT code, r²SCAN DFPT permittivity and Born charges with their ground state (14 atoms, 3×3×3 k-mesh): 5.4 min on 4 vCPUs (Intel Xeon).", "Our DFT code, r²SCAN DFPT Γ-point phonons with their ground state (14 atoms, 3×3×3 k-mesh): 10 min on 16 vCPUs (Intel Xeon).", "pydefect, finite-size charge corrections, 15 runs: 2 s each on 4 vCPUs (Intel Xeon), summing to 30 s.", "Its runs, timed or not, include those on the perfect crystal, and the semilocal search for the defect's structures."]}}